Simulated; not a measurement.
{"formula": "Cs2Li2CaI6", "space_group": "C2/m", "property": "orbital make-up of the electronic states", "method": {"name": "r²SCAN+rVV10, with Löwdin's projections of the states", "program": "our DFT code", "known_error": "In our tests on 61 crystals, our DFT code and VASP agreed within 0.05 eV on a centre and 1 point on a share nine times in ten, but another choice of orbitals often changes a share by 10 to 60% of itself, and typically moves a centre by 0.1 eV, or by 0.3 for an early metal's d and 0.7 for a metal's p."}, "notes": ["Our DFT code projects the states on free atoms' orbitals, made orthogonal by Löwdin's method, and our own script averages over energy, so counts and shares are approximate.", "A shell's centre is the mean energy of the middle 80% of its filled states, over all its element's atoms, and its marks are the means around their 10% and 90% points. Its count includes its share of the bonds, so a formally empty shell has one too.", "Energies are from the valence-band top, and states are counted down to −17 eV. A shell may have gaps between its marks, so its centre is a mean and needn't be a level. Weight in a distant band can pull a mark far out, and the centre too.", "The shares of the highest filled and the lowest empty state are means over any states that are degenerate with them. Those within 0.3 eV can differ, since a flatter band nearby can outweigh that state.", "The empty d shell of Ca is projected on for the shares, and not for the counts.", "The empty d shell of Cs isn't projected on, so the other atoms' shares take in part of that weight.", "The d shell of Ca is wide enough to take in part of the neighbours' states, so its weight in the filled states can be too high.", "These states are calculated without spin–orbit coupling, which would split Cs 5p and I 5p.", "The remaining notes are on the crystal's structure and ground state.", "The gap of a halide in r²SCAN+rVV10 is typically 25 to 35% too narrow, by our tests."], "caution": "Some of these results are doubtful; see the notes after them.", "values": {"filled_shells": {"Cs 5p": {"electrons_per_atom": 6.0, "centre_eV": -7.3, "lower_mark_eV": -7.3, "upper_mark_eV": -7.3}, "I 5p": {"electrons_per_atom": 5.7, "centre_eV": -1.05, "lower_mark_eV": -2.0, "upper_mark_eV": -0.3}}, "shares_within_0.3_eV_of_the_valence_band_top_percent": {"I 5p": 99, "the rest": 1}, "shares_within_0.3_eV_of_the_conduction_band_bottom_percent": {"Ca 3d": 17, "I 5p": 2, "the rest": 80}, "shares_of_the_highest_filled_state_percent": {"I 5p": 99, "the rest": 1}, "shares_of_the_lowest_empty_state_percent": {"Ca 3d": 3, "I 5p": 1, "the rest": 96}}, "structure": {"cell": {"a": 14.81, "b": 8.505, "c": 8.679, "beta": 118.82}, "sites": [["Cs", "4i", 0.2239, 0, 0.695], ["Li", "4i", 0.4343, 0, 0.2545], ["Ca", "2a", 0, 0, 0], ["I", "4i", 0.2376, 0, 0.1498], ["I", "8j", 0.043, 0.2465, 0.292]], "relaxed_in": "r²SCAN+rVV10", "starting_structure": "a calculated one from the Alexandria database"}, "ground_state": {"method": "r²SCAN+rVV10", "program": "our DFT code", "energy_above_hull_meV_per_atom": 65, "magnetic_order": "none"}, "notes_on_the_results": {"notes": ["The highest energy at which Cs 5p holds most of the states is −7.26 eV, and the next band begins 4.55 eV above that.", "The rest of the states lies in shells that aren't named, such as most elements' outer s, or in no orbital, as between the atoms. At the conduction-band bottom it is so large that the named shells are a poor description. Most metals' empty p shells aren't projected on, so their neighbours' counts and shares take in part of that weight."]}, "run_times": {"this_property": ["Our DFT code, r²SCAN+rVV10 single point with density of states, 2 runs (11 atoms, 4×4×4 k-mesh, 648-point k-mesh for the density of states): 27 s to 1.8 min each on 16 vCPUs.", "Of these, the runs added for the analysis of the shells (methods run: r²SCAN+rVV10) used 7.2 vCPU-minutes.", "Of these, the runs added for the analysis of the band edges (methods run: r²SCAN+rVV10) used 29 vCPU-minutes.", "A calculation may also rest on runs that weren't added for it."]}}